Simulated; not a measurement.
{"film": "amorphous GeS₂", "guest": "Fe", "charge": "0", "method": "Plane-wave PAW DFT in our DFT code, at Γ, in fixed periodic cells with one added atom of the guest. Many starts were proposed by a learned potential, and r²SCAN found every structure here, with a cutoff of 330 eV, coarse grids and a held total spin. Energies are single points at those structures, with a free spin and the program's search for lower electronic states, in r²SCAN, r²SCAN+rVV10 and PBEsol at 570 eV, and in HSE06 and DD-PBE0 at 510 eV. (The cutoffs are smooth, and the program's warnings quote their upper ends, 10% higher.) Another method may prefer another site, spin or path than r²SCAN's. DD-PBE0 is PBE0 with 1/ε∞ of exact exchange, here 0.23. A full shell with a wide gap was tested for a magnetic state only in r²SCAN. There is no spin–orbit coupling, and no thermal or zero-point term. A cell's highest filled and lowest empty Kohn–Sham levels are given where they lie at the guest, shifted for its images, which can put them outside the gap.", "cells": "The film is modelled by 6 periodic cells, with no surface, which were chosen from 10 for a low energy and a wide gap. First a learned NEP potential quenched them from the melt at a median rate of about 0.5 K/ps under 0.3 GPa, and the learned PET-MAD-S 1.6 annealed those. r²SCAN, in an earlier build of our DFT code, then aged each by keeping whichever of over 100 local disturbances lowered it, and r²SCAN+rVV10 relaxed it to zero stress. This record uses 2 of them. ", "check_against_measurements": "This film and charge haven't been checked. In the method's main check, which it missed, singly charged ions' barriers in SiO₂ and As₂Se₃ were about a quarter too low. Six looser comparisons were from 56% too low to 31% too high, and four disputed or doubtful measurements were missed by factors of 2 to 9.", "known_errors": "Cells' barriers scatter by a median 21% of their mean. A missed chain leaves a barrier too high, and a missed site too low. Searched twice as hard from another seed, 11 barriers under 2.8 eV moved by a mean of 7% (37% at worst). Higher ones are usually too high: 11 moved by a mean of 12% (39% at worst), mostly downwards. The RPA, at r²SCAN's structures, differed from 113 full shells' barriers by a mean of 4%, and VASP's r²SCAN from 14 barriers by 1%. In cells four times as large, 9 barriers at charge +1 moved by a mean of 1.4%, and 3 other saddles weren't found again. Real films have rarer and deeper traps, and other defects, than a few small cells do.", "film_alone": {"atoms_in_a_cell": {"Ge": 34, "S": 68}, "density_g_per_cm3": 2.77, "r²SCAN_permittivity_at_Γ_as_a_median_of_three_cells": {"static": 6.29, "optical": 4.33}, "flaws_summed_over_these_cells": {"Ge with 2 bonds": 3, "Ge with 3 bonds": 2}}, "definitions": "A cell's barrier is the highest top on the lowest chain of hops found that takes the guest from its lowest site to a site at least 10 Å away, and counts from the lowest site. The search, in r²SCAN, pulled the guest from the low sites in many directions, ran elastic bands between some of them, converged the saddles that mattered, and relaxed to both sides of each. The other methods were run only at the first site and r²SCAN's one or two highest tops, so they can miss their own highest. It's that atom's own barrier, with no field and no other defect. The charge is the whole cell's, and the barrier has no correction for its images. The film's strain energy is that of its atoms as they stand, with the guest taken away, over the untouched film. Its lasting change compares the last site with the first, each emptied and relaxed. Two of the film's atoms count as bonded up to 0.33 Å over their covalent radii's sum, unless both are Si, Ge, B or P and they share two or more N, O or C neighbours. A bond is listed as broken or made only if their distance also changes by over 0.5 Å, and a metal's contacts with metals, Si or Ge aren't listed.", "this_charge's_mean_energy_over_the_stablest_at_mid-gap_eV": {"r²SCAN": 0.0, "HSE06": 0.0}, "mean_barrier_eV": {"r²SCAN+rVV10": 2.27, "PBEsol": 2.31, "HSE06": 2.31, "DD-PBE0": 2.31}, "methods_spread_percent_of_r²SCAN's": 3, "methods_agree_on_the_cells'_order": true, "rates": {"about": "log₁₀ of the rate a second of such a move, from each method's mean barrier, with an assumed prefactor of 10¹³ a second, no field, and the film and the charge unchanged. An error of 0.2 eV is 1.5 powers of ten at 400 °C.", "100 °C": {"r²SCAN": -17.4, "r²SCAN+rVV10": -17.7, "PBEsol": -18.2, "HSE06": -18.2, "DD-PBE0": -18.2, "r²SCAN's_slowest_and_fastest_cells": [-23.8, -11.1]}, "400 °C": {"r²SCAN": -3.8, "r²SCAN+rVV10": -4.0, "PBEsol": -4.3, "HSE06": -4.3, "DD-PBE0": -4.3, "r²SCAN's_slowest_and_fastest_cells": [-7.4, -0.4]}}, "by_cell": {"cell 1": {"search": "100 pulls and 4 bands met 115 sites and 6 converged saddles, in 5,707 force calls, of which the last 4,111 gained little or nothing.", "barrier_eV": {"r²SCAN+rVV10": 2.78, "PBEsol": 2.74, "HSE06": 2.77, "DD-PBE0": 2.76}, "r²SCAN": {"lowest_site": {"film's_bonds_changed": {"broken": {"Ge–S": 1}}, "neighbours_Å": "S 2.31, S 2.38, S 2.46, S 2.53, S 2.92", "guest's_Bader_charge_e": 1.08, "cell's_moment_μB": 4.0, "guest's_Hirshfeld_moment_μB": 3.44, "highest_filled_level": {"share_on_the_guest": 0.84}, "lowest_empty_level": {"share_on_the_guest": 0.59}, "film's_strain_energy_eV": 2.29, "atoms_within_3.6_Å_of_the_guest_xyz": "S 1.07 -1.69 1.16; S 1.41 -0.20 -1.91; S -1.62 1.36 1.26; S -2.04 -1.47 -0.27; S 1.51 2.49 0.28; Ge -2.60 -0.63 1.72; Ge -0.54 -3.22 0.23; Ge 2.61 -1.89 -0.60"}, "highest_top": {"distance_from_the_lowest_site_Å": 8.3, "film's_bonds_changed_since_then": {"broken": {"Ge–S": 3}, "made": {"Ge–S": 1}}, "neighbours_Å": "S 2.27, S 2.32, S 2.36, S 2.46", "guest's_Bader_charge_e": 1.11, "cell's_moment_μB": 4.0, "guest's_Hirshfeld_moment_μB": 3.42, "lowest_empty_level": {"share_on_the_guest": 0.73}, "film's_strain_energy_eV": 4.37, "atoms_within_3.6_Å_of_the_guest_xyz": "S 1.98 1.09 0.21; S -1.54 0.41 -1.69; S -0.23 -2.29 0.50; S -0.95 1.81 1.37; Ge 1.19 2.54 1.71; Ge -0.27 -0.04 -3.47; S 1.09 -1.71 -2.95"}, "hops": [{"top_eV": 2.09, "top_is": "the highest point of a pull or a band, as no saddle converged", "neighbours_at_the_top_Å": "S 2.21, S 2.28, S 2.48", "next_site_eV": 0.9, "neighbours_there_Å": "S 2.21, S 2.32, S 2.37, S 2.43", "guest_moves_Å": 5.3, "film's_largest_move_Å": 3.6, "lesser_sites_passed": 2}, {"top_eV": 1.2, "neighbours_at_the_top_Å": "S 2.20, S 2.33, S 2.35, S 2.93, S 2.95", "next_site_eV": 0.9, "neighbours_there_Å": "S 2.22, S 2.31, S 2.38, S 2.38", "guest_moves_Å": 1.4, "film's_largest_move_Å": 0.6}, {"top_is": "the highest point of a pull or a band, as no saddle converged", "neighbours_at_the_top_Å": "S 2.27, S 2.32, S 2.36, S 2.46", "next_site_eV": 1.97, "neighbours_there_Å": "S 2.33, S 2.35, S 2.40, S 2.62, S 2.70", "guest_moves_Å": 2.5, "film's_largest_move_Å": 3.0, "lesser_sites_passed": 1}, {"top_eV": 2.65, "neighbours_at_the_top_Å": "S 2.29, S 2.33, S 2.39", "next_site_eV": 2.38, "neighbours_there_Å": "S 2.29, S 2.37, S 2.42, S 2.51", "guest_moves_Å": 2.5, "film's_largest_move_Å": 1.0}], "film's_bonds_changed_at_the_end": {"broken": {"Ge–S": 1}, "made": {"Ge–S": 1}}, "lasting_change_in_the_film_eV": -0.24}}, "cell 2": {"search": "153 pulls and 11 bands met 128 sites and 15 converged saddles, in 7,870 force calls, of which the last 3,923 gained little or nothing.", "barrier_eV": {"r²SCAN": 1.79, "r²SCAN+rVV10": 1.76, "PBEsol": 1.87, "HSE06": 1.86, "DD-PBE0": 1.87}, "r²SCAN": {"lowest_site": {"film's_bonds_changed": "none", "neighbours_Å": "S 2.31, S 2.35, S 2.35, S 2.41", "guest's_Bader_charge_e": 1.08, "cell's_moment_μB": 4.0, "guest's_Hirshfeld_moment_μB": 3.44, "highest_filled_level": {"share_on_the_guest": 0.76}, "lowest_empty_level": {"share_on_the_guest": 0.71}, "film's_strain_energy_eV": 1.67, "atoms_within_3.6_Å_of_the_guest_xyz": "S -0.34 -1.62 1.61; S -0.49 2.07 1.00; S 2.10 0.12 -1.06; S -1.08 0.60 -2.07; Ge -0.69 2.70 -1.15; Ge 0.95 0.19 -3.02; S -3.50 -0.48 0.34; Ge -2.55 -1.16 2.24; Ge 2.60 2.47 -0.15"}, "highest_top": {"distance_from_the_lowest_site_Å": 8.7, "film's_bonds_changed_since_then": "none", "neighbours_Å": "S 2.37, S 2.37, S 2.39, Ge 2.98", "guest's_Bader_charge_e": 1.12, "cell's_moment_μB": 4.0, "guest's_Hirshfeld_moment_μB": 3.48, "lowest_empty_level": {"share_on_the_guest": 0.67}, "film's_strain_energy_eV": 1.78, "atoms_within_3.6_Å_of_the_guest_xyz": "S -0.59 -1.89 1.29; S -0.06 -1.47 -1.86; S -0.57 1.58 1.70; Ge -1.96 -2.16 -0.63; S -1.26 1.79 -2.34; S 3.19 -0.10 -0.86; S -3.27 -0.47 -0.63; Ge -0.58 0.00 -3.50; S 1.77 3.08 -0.50"}, "hops": [{"top_eV": 1.4, "neighbours_at_the_top_Å": "S 2.27, S 2.29, S 2.43, Ge 2.45, Ge 2.63", "next_site_eV": 1.0, "guest_moves_Å": 2.5, "film's_largest_move_Å": 1.6}, {"top_eV": 1.33, "neighbours_at_the_top_Å": "S 2.22, S 2.33, Ge 2.53, S 2.57, S 2.67, Ge 2.83", "next_site_eV": 0.09, "neighbours_there_Å": "S 2.29, S 2.31, S 2.35, S 2.39, Ge 2.86, Ge 3.02", "guest_moves_Å": 2.5, "film's_largest_move_Å": 1.5}, {"top_eV": 1.47, "neighbours_at_the_top_Å": "S 2.29, S 2.51, S 2.55, S 2.59, Ge 2.94", "next_site_eV": 0.68, "neighbours_there_Å": "S 2.22, S 2.36, S 2.44, S 2.48", "guest_moves_Å": 5.2, "film's_largest_move_Å": 0.7, "lesser_sites_passed": 1}, {"top_eV": 1.79, "neighbours_at_the_top_Å": "S 2.37, S 2.37, S 2.39, Ge 2.98", "next_site_eV": 0.81, "neighbours_there_Å": "S 2.38, S 2.40, Ge 2.50, S 2.54", "guest_moves_Å": 5.3, "film's_largest_move_Å": 0.7, "lesser_sites_passed": 1}], "film's_bonds_changed_at_the_end": "none", "lasting_change_in_the_film_eV": 0.0}}}, "doubts": ["Some of these results are doubtful; see the notes after them."], "notes_on_the_results": {"doubts": ["The highest top in cell 1 is the highest point of a pull or a band, as no saddle converged, so it's rough, and more often too high than too low.", "At the lowest site in cell 1, the guest binds to or undoes a flaw of the cell's own (Ge with 2 bonds), which may hold some of the charge, and may be rarer in a real film.", "At the highest top in cell 2, the program questions the state or energy in PBEsol (changed_orbitals)."]}, "run_times": ["further relaxations at one charge, in r²SCAN at the searches' cutoff, in our DFT code, 2 runs (103 atoms): 222 to 258 s each on one H100.", "a stretch of the search for hops, in r²SCAN at the searches' cutoff, in our DFT code, 2 runs (103 atoms): 2,434 to 3,585 s each on one H100.", "single points in r²SCAN, with the search for lower states, in our DFT code, 8 runs (102 to 103 atoms): 240 to 3,023 s each on 8 vCPUs (AMD EPYC 9755).", "single points in r²SCAN, then r²SCAN+rVV10, then PBEsol, with the search for lower states, in our DFT code, 5 runs (103 atoms): 782 to 1,571 s each on 8 vCPUs (AMD EPYC 9755).", "single points in HSE06, then DD-PBE0, with the search for lower states, in our DFT code, 5 runs (103 atoms): 58 to 80 s each on one H100.", "relaxations of the film with the guest taken out, in r²SCAN at the searches' cutoff, in our DFT code, 2 runs (102 atoms): 674 to 882 s each on 4 vCPUs (AMD EPYC 9755).", "bands that could complete a lower chain, in r²SCAN at the searches' cutoff, in our DFT code (103 atoms): 187 s on one H100."]}